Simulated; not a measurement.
{"formula": "Zr6FeNi", "space_group": "Amm2", "property": "magnetic ground state among collinear orders", "method": {"name": "r²SCAN", "program": "dft", "known_error": "On metals of V to Ni other than oxides and halides in our tests, it told rightly whether a magnet has a net moment or is an antiferromagnet in 82 of 96, made strong magnets' net moments 14% too large on average, and gave moments to 13 of 22 that have no magnetic order. Its competing phases and elements may have used any of our builds. Put on one zero, their energies agreed within 0.13 meV per atom in nine of ten, but about one magnetic run in fifty ended in another state."}, "notes": ["The moments are spins alone, and a site's is that within a sphere whose radius is about 0.4 of its atom's shortest bond.", "A label such as Zr1 counts that element's sites, in the structure's order.", "r²SCAN puts the magnetic metals Cr, Fe and Co too low in energy beside many of their compounds, so one that has been made can seem unstable, most of all where that element is among its competing phases.", "Plain r²SCAN's moments in the antiferromagnetic metals that we tested were about right where the measured ones are large, but 1 to 2 μB too high where those are about 2 μB or less. Plain r²SCAN also gives moments, small or large, to many metals that have no magnetic order."], "caution": "Some of these results are doubtful; see the notes after them.", "values": {"magnetic_order": "antiferromagnetic", "kind_of_order_is_decided_in_this_method": true, "net_moment_μB_per_formula_unit": 0.0, "site_moments_μB": {"Zr1": [0.08, -0.08], "Zr2": [0.09, -0.09], "Zr3": [0.16, -0.16], "Zr4": [0.09, -0.09], "Fe": [1.78, -1.78], "Ni": [0.12, -0.12]}, "list_of_orders": [{"order": "the ground state's order (spins opposed in none of the Fe–Fe pairs at 3.27 Å, all at 5.72 Å and none at 8.95 Å)", "energy_meV_per_magnetic_atom": -29}, {"order": "spins opposed in none of the Fe–Fe pairs at 3.27 Å, all at 5.72 Å and half at 8.95 Å", "energy_meV_per_magnetic_atom": -27}, {"order": "spins opposed in none of the Fe–Fe pairs at 3.27 Å, all at 5.72 Å and all at 8.95 Å", "energy_meV_per_magnetic_atom": -24}, {"order": "parallel spins", "energy_meV_per_magnetic_atom": 0}, {"order": "spins opposed in all of the Fe–Fe pairs at 3.27 Å, half at 5.72 Å and all at 8.95 Å", "energy_meV_per_magnetic_atom": 74}]}, "structure": {"cell": {"a": 9.015, "b": 3.268, "c": 10.903}, "sites": [["Zr", "2a", 0, 0, 0], ["Zr", "2b", 0.5, 0, 0.1533], ["Zr", "4c", 0.195, 0, 0.7111], ["Zr", "4c", 0.3043, 0, 0.4416], ["Fe", "2a", 0, 0, 0.3079], ["Ni", "2b", 0.5, 0, 0.8495]], "relaxed_in": "r²SCAN", "starting_structure": "a calculated one from the Open Quantum Materials Database"}, "ground_state": {"method": "r²SCAN", "program": "dft", "energy_above_hull_meV_per_atom": 46}, "notes_on_the_results": {"notes": ["By their coarse meshes of k-points, the list's energies can be several meV off.", "Spins are parallel out to 3.27 Å, and opposed in all of the Fe–Fe pairs at 5.69 Å and in none at 6.54 Å. The spins form alternating (001) layers, 5.5 Å apart.", "This is the lowest state found from 14 collinear starts. The list's distances and energies, per Fe, are from rougher runs with fewer k-points, on the structure relaxed from parallel spins. With the two compared states relaxed and with the full k-points, this state lies 34 meV per Fe below parallel spins. The list leaves out further states, from +17.9 up."]}}